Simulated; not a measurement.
{"series": "Rh adatoms at steps of Ag", "what_changes": "the step", "about": "These values are gathered from the members' own records, and the series may have further members that aren't given here. A pair of members is compared in the methods that have both. The methods disagree on it if two put it in opposite orders, each by more than any stated margin, and it's otherwise too close to tell if one is within that margin. Signs are counted likewise. A percentage is null where the mean size is within the margin. Agreement between methods doesn't show that they're right.", "quantities": [{"quantity": "barrier for hopping along the step's foot, in eV", "methods_and_checks": ["Plane-wave PAW in the DFT code. Sites and paths were searched on a learned potential that was corrected to each member's first method, and were converged in every semilocal one, while any hybrid's values are single points. The steps lie only four to six rows apart, and wider terraces weren't tried. That, the slab's thinness and its k-mesh can each move a small value by a large part of itself. A barrier for hopping is the highest saddle on the lowest route that was found from the adatom's lowest site to a copy of it, less that site's energy. Against 5 measured barriers along steps, r²SCAN+rVV10's median error is 35% (0.27 eV), and against 10 measured Ehrlich–Schwoebel barriers it is 0.15 eV (120% of their mean size), with 0.68 eV the worst. PBEsol's are 39% and 136%, and RPBE's 30% and 98%. Always guessing the median measured value would err by 18% and 0.05 eV (44%), so both miss our marks. It was noticed afterwards that one measured descent probably counts from a trap at the step's brink. Counted so, r²SCAN+rVV10's median error falls to 0.10 eV (85%), which still misses. Real steps have kinks, at which descent can be easier."], "members": [{"member": "a B step (with a triangular microfacet) of Ag(111)", "note": "Its own record lists a doubt, and the adatom is only metastable on the surface.", "r²SCAN+rVV10": 0.437, "PBEsol": 0.485, "RPBE": 0.381}, {"member": "a close-packed step of Ag(100)", "note": "Its own record lists a doubt, and the adatom is only metastable on the surface.", "r²SCAN+rVV10": 0.516, "PBEsol": 0.609, "RPBE": 0.505}, {"member": "an A step (with a square microfacet) of Ag(111)", "note": "Its own record lists a doubt, and the adatom is only metastable on the surface.", "r²SCAN+rVV10": 0.508, "PBEsol": 0.612, "RPBE": 0.513}], "agreement": {"margin": 0.02, "all methods": {"on_each_member's_sign": {"agree": 3, "disagree": 0}, "on_each_pair's_order": {"agree": 2, "disagree": 0, "too_close_to_tell": 1}}, "PBEsol against r²SCAN+rVV10": {"on_each_member's_sign": {"agree": 3, "disagree": 0}, "on_each_pair's_order": {"agree": 2, "disagree": 0, "too_close_to_tell": 1}, "mean_difference": 0.0817, "mean_absolute_difference_as_percent_of_the_mean_size": 16.8, "mean_absolute_difference_in_changes_between_members_as_percent_of_their_mean_size": 70.9}, "RPBE against r²SCAN+rVV10": {"on_each_member's_sign": {"agree": 3, "disagree": 0}, "on_each_pair's_order": {"agree": 2, "disagree": 0, "too_close_to_tell": 1}, "mean_difference": -0.0207, "mean_absolute_difference_as_percent_of_the_mean_size": 4.9, "mean_absolute_difference_in_changes_between_members_as_percent_of_their_mean_size": 77.2}}}, {"quantity": "Ehrlich–Schwoebel barrier, by a hop, in eV", "methods_and_checks": ["Plane-wave PAW in the DFT code. Sites and paths were searched on a learned potential that was corrected to each member's first method, and were converged in every semilocal one, while any hybrid's values are single points. The steps lie only four to six rows apart, and wider terraces weren't tried. That, the slab's thinness and its k-mesh can each move a small value by a large part of itself. An Ehrlich–Schwoebel barrier is the descent's saddle less that of the terrace's hop. Against 5 measured barriers along steps, r²SCAN+rVV10's median error is 35% (0.27 eV), and against 10 measured Ehrlich–Schwoebel barriers it is 0.15 eV (120% of their mean size), with 0.68 eV the worst. PBEsol's are 39% and 136%, and RPBE's 30% and 98%. Always guessing the median measured value would err by 18% and 0.05 eV (44%), so both miss our marks. It was noticed afterwards that one measured descent probably counts from a trap at the step's brink. Counted so, r²SCAN+rVV10's median error falls to 0.10 eV (85%), which still misses. Real steps have kinks, at which descent can be easier."], "members": [{"member": "a B step (with a triangular microfacet) of Ag(111)", "note": "Its own record lists a doubt, and the adatom is only metastable on the surface.", "r²SCAN+rVV10": 0.58, "PBEsol": 0.77, "RPBE": 0.505}, {"member": "a close-packed step of Ag(100)", "note": "Its own record lists a doubt, and the adatom is only metastable on the surface.", "r²SCAN+rVV10": 0.302, "PBEsol": 0.436, "RPBE": 0.185}, {"member": "an A step (with a square microfacet) of Ag(111)", "note": "Its own record lists a doubt, and the adatom is only metastable on the surface.", "r²SCAN+rVV10": 0.625, "PBEsol": 0.801, "RPBE": 0.532}], "agreement": {"margin": 0.02, "all methods": {"on_each_member's_sign": {"agree": 3, "disagree": 0}, "on_each_pair's_order": {"agree": 3, "disagree": 0}}, "PBEsol against r²SCAN+rVV10": {"on_each_member's_sign": {"agree": 3, "disagree": 0}, "on_each_pair's_order": {"agree": 3, "disagree": 0}, "mean_difference": 0.167, "mean_absolute_difference_as_percent_of_the_mean_size": 33.2, "mean_absolute_difference_in_changes_between_members_as_percent_of_their_mean_size": 17.3}, "RPBE against r²SCAN+rVV10": {"on_each_member's_sign": {"agree": 3, "disagree": 0}, "on_each_pair's_order": {"agree": 3, "disagree": 0}, "mean_difference": -0.095, "mean_absolute_difference_as_percent_of_the_mean_size": 18.9, "mean_absolute_difference_in_changes_between_members_as_percent_of_their_mean_size": 13.0}}}, {"quantity": "Ehrlich–Schwoebel barrier, by exchange, in eV", "methods_and_checks": ["Plane-wave PAW in the DFT code. Sites and paths were searched on a learned potential that was corrected to each member's first method, and were converged in every semilocal one, while any hybrid's values are single points. The steps lie only four to six rows apart, and wider terraces weren't tried. That, the slab's thinness and its k-mesh can each move a small value by a large part of itself. An Ehrlich–Schwoebel barrier is the descent's saddle less that of the terrace's hop. Against 5 measured barriers along steps, r²SCAN+rVV10's median error is 35% (0.27 eV), and against 10 measured Ehrlich–Schwoebel barriers it is 0.15 eV (120% of their mean size), with 0.68 eV the worst. PBEsol's are 39% and 136%, and RPBE's 30% and 98%. Always guessing the median measured value would err by 18% and 0.05 eV (44%), so both miss our marks. It was noticed afterwards that one measured descent probably counts from a trap at the step's brink. Counted so, r²SCAN+rVV10's median error falls to 0.10 eV (85%), which still misses. Real steps have kinks, at which descent can be easier."], "members": [{"member": "a B step (with a triangular microfacet) of Ag(111)", "note": "Its own record lists a doubt, and the adatom is only metastable on the surface.", "r²SCAN+rVV10": -0.063, "PBEsol": -0.116, "RPBE": -0.126}, {"member": "a close-packed step of Ag(100)", "note": "Its own record lists a doubt, and the adatom is only metastable on the surface.", "r²SCAN+rVV10": -0.551, "PBEsol": -0.695, "RPBE": -0.621}, {"member": "an A step (with a square microfacet) of Ag(111)", "note": "Its own record lists a doubt, and the adatom is only metastable on the surface.", "r²SCAN+rVV10": 0.014, "PBEsol": -0.078, "RPBE": -0.087}], "agreement": {"margin": 0.02, "all methods": {"on_each_member's_sign": {"agree": 2, "disagree": 0, "too_close_to_tell": 1}, "on_each_pair's_order": {"agree": 3, "disagree": 0}}, "PBEsol against r²SCAN+rVV10": {"on_each_member's_sign": {"agree": 2, "disagree": 0, "too_close_to_tell": 1}, "on_each_pair's_order": {"agree": 3, "disagree": 0}, "mean_difference": -0.0963, "mean_absolute_difference_as_percent_of_the_mean_size": 46.0, "mean_absolute_difference_in_changes_between_members_as_percent_of_their_mean_size": 16.1}, "RPBE against r²SCAN+rVV10": {"on_each_member's_sign": {"agree": 2, "disagree": 0, "too_close_to_tell": 1}, "on_each_pair's_order": {"agree": 3, "disagree": 0}, "mean_difference": -0.078, "mean_absolute_difference_as_percent_of_the_mean_size": 37.3, "mean_absolute_difference_in_changes_between_members_as_percent_of_their_mean_size": 6.7}}}, {"quantity": "energy at the step's foot, from the terrace, in eV", "methods_and_checks": ["Plane-wave PAW in the DFT code. Sites and paths were searched on a learned potential that was corrected to each member's first method, and were converged in every semilocal one, while any hybrid's values are single points. The steps lie only four to six rows apart, and wider terraces weren't tried. That, the slab's thinness and its k-mesh can each move a small value by a large part of itself. It is negative where the step's foot binds the adatom more strongly than the terrace does. It wasn't checked against measurements."], "members": [{"member": "a B step (with a triangular microfacet) of Ag(111)", "note": "Its own record lists a doubt, and the adatom is only metastable on the surface.", "r²SCAN+rVV10": -0.921, "PBEsol": -1.027, "RPBE": -0.745}, {"member": "a close-packed step of Ag(100)", "note": "Its own record lists a doubt, and the adatom is only metastable on the surface.", "r²SCAN+rVV10": -0.478, "PBEsol": -0.471, "RPBE": -0.318}, {"member": "an A step (with a square microfacet) of Ag(111)", "note": "Its own record lists a doubt, and the adatom is only metastable on the surface.", "r²SCAN+rVV10": -0.995, "PBEsol": -1.103, "RPBE": -0.818}], "agreement": {"margin": 0.02, "all methods": {"on_each_member's_sign": {"agree": 3, "disagree": 0}, "on_each_pair's_order": {"agree": 3, "disagree": 0}}, "PBEsol against r²SCAN+rVV10": {"on_each_member's_sign": {"agree": 3, "disagree": 0}, "on_each_pair's_order": {"agree": 3, "disagree": 0}, "mean_difference": -0.069, "mean_absolute_difference_as_percent_of_the_mean_size": 9.2, "mean_absolute_difference_in_changes_between_members_as_percent_of_their_mean_size": 22.2}, "RPBE against r²SCAN+rVV10": {"on_each_member's_sign": {"agree": 3, "disagree": 0}, "on_each_pair's_order": {"agree": 3, "disagree": 0}, "mean_difference": 0.171, "mean_absolute_difference_as_percent_of_the_mean_size": 21.4, "mean_absolute_difference_in_changes_between_members_as_percent_of_their_mean_size": 3.3}}}, {"quantity": "adsorption energy at the step's foot, in eV", "methods_and_checks": ["Plane-wave PAW in the DFT code. Sites and paths were searched on a learned potential that was corrected to each member's first method, and were converged in every semilocal one, while any hybrid's values are single points. The steps lie only four to six rows apart, and wider terraces weren't tried. That, the slab's thinness and its k-mesh can each move a small value by a large part of itself. An adsorption energy is from the clean slab and the free atom, and is negative where the atom binds. Against 26 measured adsorption energies of metal atoms, nearly all on metals, r²SCAN+rVV10's median error is 26% (0.53 eV; always guessing the measured median gives 15%), and it binds too strongly in 21. That misses our mark of 10%."], "members": [{"member": "a B step (with a triangular microfacet) of Ag(111)", "note": "Its own record lists a doubt, and the adatom is only metastable on the surface.", "r²SCAN+rVV10": -3.749, "PBEsol": -4.527, "RPBE": -3.105}, {"member": "a close-packed step of Ag(100)", "note": "Its own record lists a doubt, and the adatom is only metastable on the surface.", "r²SCAN+rVV10": -3.743, "PBEsol": -4.547, "RPBE": -3.079}, {"member": "an A step (with a square microfacet) of Ag(111)", "note": "Its own record lists a doubt, and the adatom is only metastable on the surface.", "r²SCAN+rVV10": -3.824, "PBEsol": -4.613, "RPBE": -3.17}], "agreement": {"margin": 0.02, "all methods": {"on_each_member's_sign": {"agree": 3, "disagree": 0}, "on_each_pair's_order": {"agree": 2, "disagree": 0, "too_close_to_tell": 1}}, "PBEsol against r²SCAN+rVV10": {"on_each_member's_sign": {"agree": 3, "disagree": 0}, "on_each_pair's_order": {"agree": 2, "disagree": 0, "too_close_to_tell": 1}, "mean_difference": -0.79, "mean_absolute_difference_as_percent_of_the_mean_size": 21.0, "mean_absolute_difference_in_changes_between_members_as_percent_of_their_mean_size": 32.1}, "RPBE against r²SCAN+rVV10": {"on_each_member's_sign": {"agree": 3, "disagree": 0}, "on_each_pair's_order": {"agree": 2, "disagree": 0, "too_close_to_tell": 1}, "mean_difference": 0.654, "mean_absolute_difference_as_percent_of_the_mean_size": 17.3, "mean_absolute_difference_in_changes_between_members_as_percent_of_their_mean_size": 24.7}}}]}